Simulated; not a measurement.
{"formula": "Ba2CrPuO6", "space_group": "Fm-3m", "property": "band gap", "method": {"name": "HSE06, without phonons or spin–orbit coupling", "program": "dft", "known_error": "We have no test on such magnets, and in our tests on four magnetic dioxides of actinides HSE06 missed the measured gap by 0.3 eV on average."}, "notes": ["The least direct gap is taken within one spin.", "HSE06 with spin–orbit coupling isn't set up here for magnets.", "Spin–orbit coupling, which is left out, splits a partly filled f shell, and may change this gap markedly.", "The remaining notes are on the crystal's structure and ground state.", "A partly filled 5f shell has several states in r²SCAN, and a calculation can end in one that is up to 0.1 eV per atom above the lowest, with another gap and another ranking of the magnetic orders.", "r²SCAN puts the filled 5f levels of plutonium too high and the empty ones too low, so the real gap may be much wider than r²SCAN's, as it was by 1.5 to 2 eV in our tests of three dioxides.", "r²SCAN+U can choose the wrong magnetic order, or give one to a crystal that really has none."], "caution": "Some of these results are doubtful; see the notes after them.", "structure": {"cell": {"a": 8.288}, "sites": [["Ba", "8c", 0.25, 0.25, 0.25], ["Cr", "4a", 0, 0, 0], ["Pu", "4b", 0.5, 0.5, 0.5], ["O", "24e", 0.2429, 0, 0]], "relaxed_in": "r²SCAN+U (U = 1 eV on Cr)", "starting_structure": "a calculated one from the Open Quantum Materials Database"}, "values": {"band_gap_eV": 2.44, "gap_type": "between opposite spins", "valence_top_at": "X", "conduction_bottom_at": "L", "least_direct_gap_eV": 2.72, "least_direct_gap_at": "L", "band_gap_with_spin_orbit_eV": null, "sizes_of_the_largest_moments_within_atomic_spheres_μB": {"Pu": 2.84, "Cr": 2.49}}, "ground_state": {"method": "r²SCAN+U", "program": "dft", "energy_above_hull_meV_per_atom": 0, "band_gap_eV": 0.99, "magnetic_order": "ferrimagnetic"}, "notes_on_the_results": {"notes": ["The valence top is in the spin of the positive moments, and the conduction bottom in the other.", "HSE06's state is the lower of two that were found with the d or f orbitals filled differently, by 81 meV per atom.", "The remaining notes are on the crystal's structure and ground state.", "The ground state's moments on plutonium are the spins alone, without the orbital moments that spin–orbit coupling brings. The real moments on plutonium, and their order, may be quite different, or they may vanish."]}, "run_times": {"this_property": ["HSE06 single point with band energies, 2 runs (10 atoms, 4×4×4 k-mesh, bands at 1 k-point, spin-polarised): 47 to 48 s each on 16 vCPUs (AMD EPYC).", "PBEsol+U single point, 8 runs (10 atoms, 16 k-points, spin-polarised): 5 to 24 s each on 4 vCPUs (Intel Xeon), summing to 91 s.", "PBEsol+U search for the lowest filling of the orbitals (10 atoms, 16 k-points, spin-polarised, light settings): 42 s on 4 vCPUs (Intel Xeon).", "Together these used 34 vCPU-minutes."]}}